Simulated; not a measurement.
{"formula": "ZrNb3", "space_group": "Cmcm", "property": "Bader charges", "method": {"name": "r²SCAN, with Bader's analysis of the density", "program": "our DFT code", "known_error": "In our tests on over 100 crystals, our DFT code's and VASP's mean charges of an element differed by 0.01 e in the median, and by about 0.3 e at most, in perchlorates, where our DFT code's match a calculation with all the electrons."}, "notes": ["Sites are numbered by element in the order of the structure's list, and are given only where an element's atoms differ by 0.05 e or more.", "A Bader charge is not an oxidation state: in a salt it's usually smaller, and in an alloy it also counts how the atoms share the space.", "Our own script averages the atoms' charges, and gives any maximum of the density on a bond between two like atoms of a non-metal or metalloid to those atoms.", "Electrons between the atoms, as in an electride, count as an atom's unless the density has a maximum there."], "structure": {"cell": {"a": 6.856, "b": 9.624, "c": 4.658}, "sites": [["Zr", "4c", 0, 0.1166, 0.25], ["Nb", "4c", 0, 0.6287, 0.25], ["Nb", "8g", 0.2276, 0.3767, 0.25]], "relaxed_in": "r²SCAN", "starting_structure": "a calculated one from the Alexandria database"}, "values": {"mean_charges_e": {"Zr": 0.8, "Nb": -0.27}, "charges_of_unlike_sites_e": {"Nb1": -0.15, "Nb2": -0.32}, "mean_basin_volumes_Å3": {"Zr": 16.7, "Nb": 20.1}}, "ground_state": {"method": "r²SCAN", "program": "our DFT code", "energy_above_hull_meV_per_atom": 80, "magnetic_order": "none"}, "run_times": {"this_property": ["Our DFT code, r²SCAN single point with Bader charges (8 atoms, 588 k-points): 43 s on 4 vCPUs (Intel Xeon)."]}}